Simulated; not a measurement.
{"film": "amorphous In–Ga–Zn oxide (In:Ga:Zn = 10:1:1)", "defect": "an oxygen vacancy", "method": "Plane-wave PAW DFT in VASP 6.6.1, with the potentials In_d, Ga_d_GW, Zn, O and H, at 450 eV, in a periodic amorphous cell of about 72 metal atoms, made self-consistent at the one k-point (¼, ¼, ¼). Each run begins with a rough one in PBEsol, which in a charged cell gives a BRMIX warning, as it starts from neutral atoms. Every run is a single point at a structure that r²SCAN relaxed in our DFT code, in a cell that a learned potential had quenched. A defect's structure is a minimum from a search about one site. It needn't be the lowest there, nor its charge the stable one. The cell has one defect for about 100 O, and a uniform background cancels any charge. Its O are matched to the perfect film's by the least movement, which also names any vacant site, and a distance from the defect is from the nearest of that site and its H. r²SCAN and LAK are meta-GGAs, and HSE06 is a screened hybrid. A quadrupole coupling, as NMR sees it, is C_Q = eQV_zz/h, where V_zz is the largest principal value in size of the electric field gradient at the nucleus, with the atoms at rest and no spin. η is that tensor's asymmetry, from 0 to 1, and near 1 the sign of C_Q means little. Q is 2.85783 for ²H, −25.58 for ¹⁷O, 772 for ¹¹⁵In, 107 for ⁷¹Ga and 122 for ⁶⁷Zn, in mb (Pyykkö, Mol. Phys. 116, 1328, 2018), the last good to 8%. The cores are frozen, so their polarisation is left out. The atoms described are any H, any hydroxyl's O, the nearest metal to any H on metal and, where electrons are trapped, the nearby metal or pair of metals whose spheres gain most s electrons in r²SCAN. Beside an H, those must also match the metals that hold the electrons in our DFT code. If that leaves no O or no metal, the most changed one is added, which is that within 4 Å whose 1s level the defect moves most, up or down. In, Ga and Zn count as bonded to O within 2.65, 2.35 and 2.5 Å, and to H within 2.45, 2.2 and 2.25, and H to O within 1.3.", "film's_making": "The film is modelled by 7 cubic, periodic and stoichiometric cells of 177 atoms, with no surface and no hydrogen of their own. A learned potential cooled each from a melt, at 30 K/ps from 1,900 to 700 K, at no pressure. Most compositions were cooled more slowly, but those like this one then tend to crystallise. 1 more of this film's cells was dropped for beginning to crystallise. r²SCAN relaxed the cells to zero pressure, though a cube keeps a shear stress of about 1 GPa, and aged them: it put a vacancy (neutral, and +2) or a proton at each O, or a hydride beside each metal atom, relaxed, undid that and relaxed again, and kept any form that was over 0.04 eV lower with no O–O or metal–metal bond. A wider search can still find lower ones. A sputtered or ALD film isn't made so, and its structure may differ.", "known_errors": "Against PySCF's r²SCAN with all electrons in 11 small molecules, the gradients at In, Ga and Zn were on average 10 to 12% too small with the usual potentials, and 2 to 4% with semicore ones, which free the next s and p shells. With either they were about 4% too small at O, and 3% too large at H. In four cells of amorphous InGaZnO₄, semicore potentials raised In's by 10%, Ga's by 9% and Zn's by 4%. No value here is corrected for that. In five defects' cells with the usual potentials, a cutoff of 600 eV or four k-points moved an element's in r²SCAN by under 1% on average. No larger cell was tried, and no second code has repeated a film.", "lab_check": "Against seven measured couplings of Zn, Ga and O in crystalline oxides and hydroxides, r²SCAN's median miss was 20%, which misses our bar of 15%, LAK's 20% and HSE06's 18%. r²SCAN's were 20 to 26% too small at three Ga, 43% at the one Zn, and up to 17% too large at three O. With semicore potentials, which we tried afterwards, its median miss was 18%. We found none at In or H, or in a film.", "series": "Quadrupole couplings: oxygen vacancies in amorphous In–Ga–Zn oxide (In:Ga:Zn = 10:1:1)", "cell": {"name": "cell 3, site 114", "atoms_with_no_defect": "In60 Ga6 Zn6 O105", "side_Å": 13.24, "film's_density_g/cm³": 6.57}, "charge": "0", "metals_about_the_vacant_site_in_the_perfect_film": "In3", "atoms_within_4_Å_of_the_defect_or_described_below,_by_their_numbers_in_this_cell,_xyz_in_Å": "the vacant site: 0.00 0.00 0.00; In 1: -1.27 1.24 -0.22; In 30: -0.18 -1.76 -0.34; O 151: 1.68 1.97 0.21; O 143: 1.62 -1.03 -1.78; In 7: 2.91 0.46 -0.74; O 158: -2.21 -1.77 -1.23; O 141: -0.66 1.65 -2.60; In 42: 0.40 0.00 -3.16; O 120: -1.45 -2.53 1.38; O 113: -0.39 -0.44 3.22; O 129: 1.12 -2.89 1.09; O 159: -1.47 2.19 1.97; O 83: -0.77 3.36 -0.45; In 6: 0.08 1.56 3.15; O 105: 2.20 1.48 -2.44; In 36: 1.03 3.08 -1.62; O 124: -3.40 1.47 -0.20; O 172: 3.56 -0.90 0.66; O 139: 0.37 -3.57 -1.38", "about_this_form": ["In r²SCAN this form's highest filled level lies 0.3 to 0.7 eV under the conduction edge. "], "nuclei": [{"nucleus": "¹⁷O of atom 143", "is": "the most changed O within 4 Å", "neighbours_(and_how_many_O_each_metal_has)": "In at 2.11 Å (5 O), In at 2.23 Å (6 O), In at 2.25 Å (5 O), In at 2.42 Å (5 O)", "from_the_defect_Å": 2.62, "in_the_perfect_film": "In at 2.10 Å (5 O), In at 2.18 Å (5 O), In at 2.18 Å (5 O), In at 2.52 Å (6 O)", "moved_from_there_Å": 0.22, "in_the_perfect_film_in_r²SCAN": {"C_Q_MHz": 2.69, "η": 0.35}, "C_Q_MHz": {"r²SCAN": 3.85, "LAK": 3.67, "HSE06": 3.91}, "η": {"r²SCAN": 0.19, "LAK": 0.18, "HSE06": 0.2}}, {"nucleus": "¹¹⁵In of atom 1", "is": "a metal with a share of the trapped electrons", "neighbours": "O at 2.14, 2.18, 2.39 and 2.49 Å; nearest metal In at 3.20 Å", "from_the_defect_Å": 1.79, "in_the_perfect_film": "O at 2.06, 2.06, 2.11, 2.29 and 2.36 Å; nearest metal Zn at 3.16 Å", "moved_from_there_Å": 0.28, "s_electrons_gained_in_r²SCAN": 0.14, "in_the_perfect_film_in_r²SCAN": {"C_Q_MHz": 231, "η": 0.91}, "C_Q_MHz": {"r²SCAN": -234, "LAK": -252, "HSE06": -254}, "η": {"r²SCAN": 0.99, "LAK": 0.91, "HSE06": 0.96}}, {"nucleus": "¹¹⁵In of atom 30", "is": "a metal with a share of the trapped electrons", "neighbours": "O at 2.15, 2.21, 2.24, 2.27 and 2.42 Å; nearest metal In at 3.20 Å", "from_the_defect_Å": 1.81, "in_the_perfect_film": "O at 2.08, 2.10, 2.16, 2.20, 2.24 and 2.52 Å; nearest metal In at 3.18 Å", "moved_from_there_Å": 0.27, "s_electrons_gained_in_r²SCAN": 0.05, "in_the_perfect_film_in_r²SCAN": {"C_Q_MHz": -233, "η": 0.55}, "C_Q_MHz": {"r²SCAN": -153, "LAK": -160, "HSE06": -164}, "η": {"r²SCAN": 0.12, "LAK": 0.14, "HSE06": 0.11}}], "other_atoms_within_4_Å": {"columns": "the atom (and its neighbours), its distance from the defect in Å, C_Q in MHz in the perfect film in r²SCAN, the same here in r²SCAN, LAK and HSE06, and η here in r²SCAN", "rows": ["O 151 (In3) 2.59 3.44 2.86 2.70 3.04 0.89", "In 7 (6 O, was 5 O) 3.04 238 -312 -310 -327 1.00", "O 158 (In3) 3.08 4.52 5.03 4.59 5.38 0.42", "O 141 (In4) 3.15 3.87 3.20 2.97 3.46 0.30", "In 42 (5 O) 3.18 -132 173 172 184 0.67", "O 120 (In3Ga) 3.23 -2.73 -2.30 -2.17 -2.44 0.61", "O 113 (In2Ga) 3.28 5.10 4.82 4.58 5.01 0.60", "O 129 (In3Ga) 3.28 -1.49 -0.70 -0.67 -0.74 0.40", "O 159 (In3Zn) 3.29 -2.39 -2.44 -2.33 -2.66 0.38", "O 83 (In3Zn) 3.47 2.93 3.09 2.80 3.31 0.12", "In 6 (4 O) 3.52 192 169 166 180 0.28", "O 105 (In4) 3.61 2.70 3.16 2.99 3.32 0.68", "In 36 (6 O) 3.63 -120 118 116 124 0.83", "O 124 (In3) 3.71 4.44 4.17 3.79 4.50 0.60", "O 172 (In4, was In3) 3.73 -3.31 -2.37 -2.18 -2.51 0.60", "O 139 (In3) 3.84 5.84 5.73 5.33 6.00 0.57"]}, "run_times": ["r²SCAN ground state, with core levels and field gradients, in VASP, 2 runs (176 to 177 atoms): 645 to 698 s each on 16 vCPUs (AMD EPYC, Intel Xeon).", "LAK ground state, with core levels and field gradients, in VASP (176 atoms): 1,388 s on 16 vCPUs (AMD EPYC).", "HSE06 ground state, with core levels and field gradients, in VASP (176 atoms): 3,153 s on 16 vCPUs (AMD EPYC)."]}